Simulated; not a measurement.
{"formula": "KNa2", "space_group": "P6_3/mmc", "property": "Bader charges", "method": {"name": "r²SCAN, with Bader's analysis of the density", "program": "our DFT code", "known_error": "In our tests on over 100 crystals, our DFT code's and VASP's mean charges of an element differed by 0.01 e in the median, and by about 0.3 e at most, in perchlorates, where our DFT code's match a calculation with all the electrons."}, "notes": ["A Bader charge is not an oxidation state: in a salt it's usually smaller, and in an alloy it also counts how the atoms share the space.", "Our own script averages the atoms' charges, and gives any maximum of the density on a bond between two like atoms of a non-metal or metalloid to those atoms.", "Electrons between the atoms, as in an electride, count as an atom's unless the density has a maximum there."], "caution": "Some of these results are doubtful; see the notes after them.", "values": {"mean_charges_e": {"K": 0.61, "Na": null}, "mean_basin_volumes_Å3": {"K": 35.1, "Na": 46.4}, "electrons_outside_the_atoms_per_formula_unit": null}, "structure": {"cell": {"a": 7.475, "c": 12.242}, "sites": [["K", "4f", "1/3", "2/3", 0.0619], ["Na", "2a", 0, 0, 0], ["Na", "6h", 0.8326, 0.6652, 0.25]], "relaxed_in": "r²SCAN", "starting_structure": "a calculated one from the Materials Project"}, "ground_state": {"method": "r²SCAN", "program": "our DFT code", "energy_above_hull_meV_per_atom": 0, "magnetic_order": "none"}, "notes_on_the_results": {"notes": ["The density has maxima away from the nuclei, whose 0.54 electrons per formula unit belong to no atom.", "Some are so faint that a small change of the density could remove them. Na has −0.04 e with them and about −0.31 without, so its charge is not settled.", "The basins leave out 14% of the cell, where the density is under 0.001 electrons per bohr³ or belongs to no atom."]}, "run_times": {"this_property": ["Our DFT code, r²SCAN single point with Bader charges (12 atoms, 196 k-points): 25 s on 4 vCPUs (AMD EPYC)."]}}